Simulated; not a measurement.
{"formula": "Sc2W3O12", "space_group": "Pbcn", "property": "surface energy and band edges", "of": {"face": "(0 1 1)", "termination": "2 O (out of 3 O), with half a plane of W2O4 at 1.11 Å, O at 1.59 Å, O at 1.71 Å, O at 1.83 Å, O (out of 3 O) at 2.25 Å and O at 2.45 Å beneath it as cut"}, "method": {"name": "r²SCAN on a slab", "program": "dft"}, "notes": ["The cut isn't flat, but goes round some atoms.", "The cut breaks 6.6 Sc–O (2.08 to 2.10 Å) bonds per nm², for the two new faces together.", "The slab is bare and stoichiometric. A learned potential (PET-OMat) chose its cut and starting positions, from which r²SCAN relaxed it.", "The values leave out spin–orbit coupling.", "The remaining notes are on the crystal's structure and ground state.", "In a wide-gap oxide of Ti, V, Nb, Ta, Mo or W, the gap in r²SCAN is typically 0 to 15% below the measured edge of absorption, by our tests."], "caution": "Some of these results are doubtful; see the notes after them.", "structure": {"cell": {"a": 13.365, "b": 9.621, "c": 9.718}, "sites": [["Sc", "8d", 0.119, 0.2493, 0.0342], ["W", "4c", 0, 0.9755, 0.25], ["W", "8d", 0.1444, 0.3959, 0.3809], ["O", "8d", 0.0275, 0.3216, 0.4247], ["O", "8d", 0.0604, 0.1301, 0.8742], ["O", "8d", 0.0904, 0.0828, 0.1689], ["O", "8d", 0.1397, 0.4219, 0.9081], ["O", "8d", 0.1692, 0.3634, 0.2044], ["O", "8d", 0.2392, 0.3212, 0.4853]], "relaxed_in": "r²SCAN", "starting_structure": "a measured one from the Crystallography Open Database", "slab": {"atoms": 136, "thickness_A": 13.7, "surface_cell": {"a": 13.36, "b": 13.67, "gamma": 90.0}}}, "values": {"surface_energy_J_per_m2": null, "ionisation_energy_eV": null, "electron_affinity_eV": null}, "ground_state": {"method": "r²SCAN", "program": "dft", "energy_above_hull_meV_per_atom": 0, "magnetic_order": "none"}, "notes_on_the_results": {"notes": ["More than 3.5 Å below the face, neighbouring atoms move 0.5 Å against each other as the slab relaxes, so it may no longer be a piece of this crystal. So its figures are unreliable, and none is given as a value."], "on_the_method": {"known_error": "None applies, since it gives no value."}}, "run_times": {"this_property": ["The learned potential PET-OMat, first guess at the structure, which DFT may not use (68 atoms): 20 s on 4 vCPUs (AMD EPYC).", "The learned potential PET-OMat, screening and relaxations of candidate slabs, 6 runs: from 10 s (at most 128 atoms) to 17 min (at most 200 atoms, 8 faces) on 16 vCPUs (Intel Xeon), summing to 35 min.", "r²SCAN relaxation in a fixed cell, 5 runs (4 k-points, cell with vacuum): from 54 s (68 atoms, 8 steps) to 7.8 min (204 atoms, 8 steps) on 16 vCPUs (AMD EPYC), summing to 18 min.", "r²SCAN single point, 10 runs: from 19 s (68 atoms, 18 k-points) to 3.1 min (204 atoms, 6 k-points, cell with vacuum) on 16 vCPUs (AMD EPYC), summing to 12 min.", "r²SCAN single point with band energies, 3 runs: from 13 s (68 atoms, 8 k-points, bands at 1 k-point) to 6.2 min (204 atoms, 6 k-points, bands at 14 k-points, cell with vacuum) on 16 vCPUs (AMD EPYC), summing to 11 min.", "r²SCAN single point with band energies (68 atoms, 4 k-points, bands at 1 k-point): 38 s on 4 vCPUs (AMD EPYC).", "HSE06 single point with band energies (68 atoms, 4 k-points, bands at 3 k-points): 47 s on 32 vCPUs (AMD EPYC).", "HSE06 single point (68 atoms, 4 k-points, cell with vacuum): 68 min on 16 vCPUs (AMD EPYC).", "HSE06 single point (136 atoms, 2 k-points, cell with vacuum): 2.5 h on 32 vCPUs (Intel Xeon).", "Together these used 119 vCPU-hours.", "These runs were for 3 cuts of its faces together."]}}